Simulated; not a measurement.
{"material": "amorphous SiO₂/largely crystalline HfO₂ with an oxide layer of 75% Tl and 25% Al", "family": "dipole layers between amorphous silica and largely crystalline hafnia", "design": {"dopant": "Al", "codopant": "Tl", "share": 75}, "added_cations_1e14_per_cm2": {"Al": 1.81, "Tl": 5.44}, "method": "Learned potentials made this structure. NEP89 quenched the two films, and PET-MAD relaxed them, and then, with every mass set to 25 u, melted the middle of the stack at 5000 K, held it at 3200 K for 4.5 ps, cooled it to 1400 K in 9 ps and then to 100 K, and relaxed it. r²SCAN at 500 eV (PAW, Γ point, dipole correction) then relaxed it for up to 12 steps, towards 0.12 eV/Å. Atoms tagged 0 stayed where the potentials put them, and those tagged 2 moved as one body. The undoped stacks' and crystalline oxides' values were calculated beforehand in the DFT code, with the same PAW files. A threshold shift is the vacuum step of a blank, which is the same stack with a layer of HfO₂, less this stack's.", "check_against_measurements": "This method missed its check: for six elements, differences between mean shifts were 0.32 V off, where 0.25 was allowed and predicting no change gives 0.44. That supports a large change's direction, and not its size. The other quantities are unchecked. Measured with Al alone, in other stacks: +40 mV for each 10¹⁴/cm² (Suarez-Segovia et al., IEEE Electron Device Letters), and +0.12 V for 0.56 nm of its oxide (Zheng et al., IEEE Transactions on Electron Devices, 2022). No measured shift was compared for Tl.", "limits": "There is no silicon channel, gate metal or fixed charge, and the layer was put at the interface by hand. The potentials have no explicit long-range electrostatics. PET-MAD's energies favour large dipoles more than r²SCAN's do, so it probably exaggerates differences between layers. The slab's free faces can set its gap. The melt's height is fixed by an assumed volume for each oxide, which the added thickness mostly repeats.", "note": "This is one small glass. Its step scatters from glass to glass by 0.6 to 1.2 V, depending on the layer, so only the mean of many is a prediction. A state's shares are as the DFT code divides it among the atoms, and another division would give other shares.", "zero_of_the_shifts": "The blank only adds HfO₂ to HfO₂, which should shift nothing, yet its vacuum step lies 0.26 ± 0.05 V from that of the stack with no layer, for an unknown cause. So the zero of these shifts is unsure by about that much, and those from the blank were mostly more negative than the measured ones.", "threshold_shift_of_all_cells_V": {"mean": -1.077, "standard_error": 0.091, "cells": 123, "mean_from_the_stack_with_no_layer": -0.815}, "r2SCAN": {"vacuum_step_hafnia_less_silica_eV": -0.07, "slab_gap_eV": 3.726, "highest_filled_state_shares": {"O": 0.93, "Si": 0.0, "Hf": 0.06, "Tl": 0.01, "Al": 0.0}, "lowest_empty_state_shares": {"O": 0.42, "Si": 0.03, "Hf": 0.12, "Tl": 0.43, "Al": 0.0}, "threshold_shift_V": -1.605, "largest_force_left_eV_per_angstrom": 0.112, "dopants": {"Al": {"effective_coordination_number": 3.94, "oxygen_bond_angstrom": 1.776, "share_of_its_oxygens_on_Si": 0.0, "share_of_its_oxygens_on_Hf": 1.0}, "Tl": {"effective_coordination_number": 3.06, "oxygen_bond_angstrom": 2.621, "share_of_its_oxygens_on_Si": 0.44, "share_of_its_oxygens_on_Hf": 0.69}}, "Si_O_Si_bridges": 46, "oxygens_on_one_Si": 4, "O_O_bonds": 0}, "structure_from_the_learned_potentials": {"cell_angstrom": [10.5, 10.5, 29.0], "elements": "O O O Si O O O Si Si Si O O O O Si O O O O O O O O O O Si Si O O O Si Si O Si O O Si O O O Si Si Si O Si O O Si O O O O O O O O Si O Si O O Si Si O Si O Si Si O Si O O O Hf O O Hf O O Hf O O O Hf O O Hf Hf Hf O O Hf Hf O O O Hf Hf O O O O O O O Hf O Hf Hf Hf O O O O O O O Hf O O Hf O O Hf O Hf O O O Hf Hf O Hf O O O O O O O O Hf Hf O Tl Al Tl Tl O Al O O O O Tl Tl O Tl", "tags": "10011101101011011000001010011010111000100000101001110010001011000011011122122111111212222111221121222212211112121222111122112111111121211222212111111111111111", "positions_angstrom": [[7.481, 0.221, 11.651], [8.244, 7.063, 5.107], [1.873, 1.411, 6.926], [4.925, 5.509, 13.301], [3.239, 3.775, 10.43], [2.618, 6.404, 10.055], [1.326, 9.439, 7.195], [6.696, 7.965, 13.004], [9.968, 2.731, 9.547], [7.905, 9.722, 8.402], [5.486, 1.562, 12.536], [9.821, 8.393, 6.385], [5.634, 9.228, 12.675], [1.871, 3.425, 12.751], [4.308, 3.884, 6.315], [2.698, 1.399, 11.229], [5.734, 2.88, 10.256], [9.495, 9.501, 8.732], [7.973, 9.884, 5.192], [5.726, 4.216, 5.592], [7.394, 2.097, 5.459], [3.8, 10.243, 7.42], [9.676, 0.976, 12.907], [7.485, 3.846, 7.508], [7.507, 6.215, 9.187], [7.238, 3.66, 5.896], [0.405, 1.994, 6.675], [0.835, 3.027, 10.294], [7.862, 8.496, 13.966], [1.698, 5.361, 7.662], [6.809, 7.468, 10.022], [2.68, 9.256, 8.043], [5.676, 4.253, 12.603], [3.514, 0.698, 10.041], [9.152, 1.591, 10.324], [7.784, 0.582, 7.521], [1.443, 4.853, 6.132], [3.001, 4.612, 5.621], [4.152, 4.912, 14.552], [8.394, 4.509, 5.117], [8.338, 4.94, 8.366], [3.43, 1.327, 7.316], [1.965, 6.646, 8.601], [0.536, 7.417, 8.658], [5.884, 0.103, 11.838], [4.382, 4.26, 7.919], [9.189, 4.158, 9.469], [0.031, 8.687, 7.788], [7.431, 8.528, 7.364], [2.57, 9.951, 9.532], [4.922, 0.088, 10.527], [5.157, 7.626, 10.159], [0.649, 3.451, 6.039], [0.347, 5.81, 5.328], [7.151, 9.062, 9.671], [4.195, 2.248, 6.228], [9.213, 5.822, 5.643], [9.158, 5.789, 7.27], [6.154, 2.944, 11.839], [9.852, 1.128, 5.795], [5.121, 5.247, 10.018], [2.124, 2.962, 11.266], [8.248, 0.815, 5.968], [3.086, 7.684, 7.982], [8.273, 8.459, 5.948], [10.147, 2.132, 8.071], [4.17, 6.394, 10.583], [4.567, 3.812, 9.503], [3.798, 1.894, 8.788], [8.6, 1.422, 11.84], [3.954, 6.239, 12.192], [7.322, 7.404, 11.59], [9.166, 1.057, 21.617], [5.243, 9.894, 22.318], [5.067, 6.238, 19.864], [3.969, 2.751, 23.516], [5.442, 6.214, 22.005], [1.126, 9.71, 19.87], [9.566, 7.912, 21.203], [3.882, 4.646, 19.42], [8.972, 9.659, 19.515], [5.527, 6.289, 17.207], [1.646, 5.152, 16.22], [2.862, 7.777, 23.262], [3.276, 10.443, 14.841], [1.074, 4.427, 21.823], [5.336, 2.681, 21.975], [7.796, 1.014, 23.154], [0.404, 6.423, 21.805], [5.938, 6.717, 13.709], [5.132, 2.988, 19.778], [0.919, 5.653, 18.07], [2.622, 4.43, 23.125], [3.423, 9.732, 23.71], [8.929, 3.874, 21.324], [4.268, 8.671, 18.221], [0.004, 2.625, 22.082], [3.081, 9.932, 19.322], [6.041, 8.162, 22.807], [6.891, 6.002, 23.503], [3.828, 4.334, 21.48], [6.356, 4.4, 21.598], [3.261, 7.424, 15.422], [8.756, 9.535, 23.116], [1.168, 8.372, 22.352], [7.57, 8.378, 16.051], [0.023, 2.392, 19.994], [7.043, 0.014, 19.403], [8.871, 3.686, 19.322], [8.017, 7.636, 22.677], [8.054, 6.5, 16.127], [9.165, 2.684, 23.635], [4.244, 3.886, 17.482], [1.491, 2.76, 23.688], [1.592, 6.186, 23.566], [1.146, 0.768, 22.147], [5.446, 9.662, 20.225], [8.703, 7.28, 19.417], [10.296, 5.83, 19.91], [7.309, 7.018, 20.936], [10.253, 9.864, 21.554], [3.896, 7.804, 21.604], [7.636, 2.094, 19.123], [3.613, 5.642, 16.374], [6.18, 0.071, 23.893], [3.793, 9.091, 16.225], [2.085, 9.495, 17.494], [5.74, 9.069, 15.815], [0.176, 1.052, 17.422], [0.093, 9.598, 17.958], [1.215, 2.366, 18.498], [7.094, 8.244, 18.355], [7.928, 4.328, 23.001], [1.968, 4.138, 19.165], [6.459, 0.953, 21.589], [2.873, 6.226, 18.252], [10.268, 3.884, 17.852], [6.69, 2.767, 23.484], [9.321, 6.06, 23.013], [3.846, 0.955, 21.64], [4.047, 6.042, 23.524], [5.812, 2.574, 17.979], [2.721, 1.15, 23.286], [2.92, 1.272, 18.759], [4.753, 1.768, 15.032], [7.122, 5.445, 17.112], [2.821, 8.927, 13.036], [1.169, 5.604, 13.789], [9.063, 9.561, 16.565], [5.468, 7.446, 18.62], [7.053, 3.712, 16.963], [7.949, 5.461, 18.724], [7.74, 2.79, 12.119], [6.012, 0.602, 17.816], [8.703, 1.523, 15.888], [1.165, 1.745, 14.416], [10.338, 7.501, 18.023], [9.812, 8.989, 12.395]]}, "structure_after_r2SCAN": {"cell_angstrom": [10.5, 10.5, 29.0], "elements": "O O O Si O O O Si Si Si O O O O Si O O O O O O O O O O Si Si O O O Si Si O Si O O Si O O O Si Si Si O Si O O Si O O O O O O O O Si O Si O O Si Si O Si O Si Si O Si O O O Hf O O Hf O O Hf O O O Hf O O Hf Hf Hf O O Hf Hf O O O Hf Hf O O O O O O O Hf O Hf Hf Hf O O O O O O O Hf O O Hf O O Hf O Hf O O O Hf Hf O Hf O O O O O O O O Hf Hf O Tl Al Tl Tl O Al O O O O Tl Tl O Tl", "tags": "10011101101011011000001010011010111000100000101001110010001011000011011122122111111212222111221121222212211112121222111122112111111121211222212111111111111111", "positions_angstrom": [[7.387, 0.195, 11.749], [8.244, 7.063, 5.107], [1.873, 1.411, 6.926], [4.775, 5.552, 13.359], [2.974, 3.791, 10.226], [2.599, 6.44, 10.06], [1.326, 9.439, 7.195], [6.598, 7.977, 13.016], [9.863, 2.664, 9.566], [7.905, 9.722, 8.402], [5.34, 1.481, 12.6], [9.821, 8.393, 6.385], [5.478, 9.16, 12.609], [1.955, 3.472, 12.73], [4.308, 3.884, 6.315], [2.73, 1.424, 11.218], [5.498, 2.84, 10.368], [9.495, 9.501, 8.732], [7.973, 9.884, 5.192], [5.726, 4.216, 5.592], [7.394, 2.097, 5.459], [3.8, 10.243, 7.42], [9.56, 1.173, 12.944], [7.485, 3.846, 7.508], [7.511, 6.202, 9.212], [7.238, 3.66, 5.896], [0.405, 1.994, 6.675], [0.65, 2.832, 10.474], [7.558, 8.685, 14.084], [1.698, 5.361, 7.662], [6.826, 7.471, 10.057], [2.68, 9.256, 8.043], [5.414, 4.173, 12.766], [3.516, 0.698, 10.035], [8.906, 1.596, 10.284], [7.784, 0.582, 7.521], [1.443, 4.853, 6.132], [3.001, 4.612, 5.621], [3.87, 5.186, 14.612], [8.394, 4.509, 5.117], [8.338, 4.94, 8.366], [3.43, 1.327, 7.316], [1.965, 6.646, 8.601], [0.536, 7.417, 8.658], [5.796, 0.063, 11.858], [4.382, 4.26, 7.919], [9.202, 4.149, 9.449], [0.031, 8.687, 7.788], [7.431, 8.528, 7.364], [2.558, 9.966, 9.522], [4.918, 0.073, 10.489], [5.17, 7.587, 10.122], [0.649, 3.451, 6.039], [0.347, 5.81, 5.328], [7.154, 9.06, 9.67], [4.195, 2.248, 6.228], [9.213, 5.822, 5.643], [9.158, 5.789, 7.27], [5.944, 2.907, 11.942], [9.852, 1.128, 5.795], [5.02, 5.187, 10.08], [2.056, 2.938, 11.249], [8.248, 0.815, 5.968], [3.086, 7.684, 7.982], [8.273, 8.459, 5.948], [10.147, 2.132, 8.071], [4.147, 6.411, 10.592], [4.428, 3.786, 9.511], [3.798, 1.894, 8.788], [8.452, 1.442, 11.851], [3.894, 6.295, 12.191], [7.29, 7.417, 11.636], [8.753, 1.53, 21.661], [4.83, 10.366, 22.362], [4.651, 6.69, 19.887], [3.556, 3.224, 23.559], [5.029, 6.687, 22.049], [0.718, 10.179, 19.899], [9.162, 8.38, 21.221], [3.478, 5.087, 19.472], [8.532, 10.142, 19.523], [5.115, 6.737, 17.206], [1.283, 5.526, 16.242], [2.449, 8.249, 23.305], [2.834, 10.756, 14.834], [0.661, 4.9, 21.866], [4.923, 3.153, 22.019], [7.383, 1.487, 23.197], [-0.008, 6.896, 21.849], [5.886, 6.688, 13.712], [4.722, 3.438, 19.828], [0.541, 6.101, 18.06], [2.209, 4.902, 23.168], [3.01, 10.204, 23.754], [8.534, 4.346, 21.395], [3.875, 9.127, 18.246], [-0.409, 3.098, 22.126], [2.675, 10.385, 19.346], [5.628, 8.635, 22.85], [6.478, 6.474, 23.546], [3.415, 4.807, 21.523], [5.943, 4.872, 21.642], [2.914, 7.768, 15.396], [8.343, 10.008, 23.159], [0.755, 8.844, 22.396], [7.126, 8.803, 16.175], [-0.349, 2.87, 20.041], [6.682, 0.622, 19.579], [8.544, 4.233, 19.407], [7.604, 8.108, 22.72], [7.674, 6.947, 16.199], [8.752, 3.156, 23.678], [3.857, 4.309, 17.539], [1.078, 3.232, 23.731], [1.179, 6.658, 23.61], [0.733, 1.241, 22.19], [5.073, 10.148, 20.263], [8.27, 7.706, 19.452], [9.83, 6.223, 19.932], [6.901, 7.473, 20.977], [9.84, 10.337, 21.597], [3.483, 8.277, 21.647], [7.245, 2.686, 19.22], [3.243, 5.98, 16.38], [5.767, 0.544, 23.936], [3.336, 9.433, 16.251], [1.659, 9.916, 17.506], [5.308, 9.593, 15.808], [-0.261, 1.495, 17.497], [-0.325, 10.036, 17.998], [0.81, 2.83, 18.523], [6.697, 8.593, 18.335], [7.515, 4.8, 23.044], [1.561, 4.604, 19.198], [6.046, 1.425, 21.632], [2.485, 6.665, 18.241], [9.88, 4.328, 17.858], [6.277, 3.239, 23.527], [8.908, 6.533, 23.056], [3.433, 1.427, 21.683], [3.634, 6.515, 23.568], [5.459, 3.051, 18.032], [2.308, 1.623, 23.33], [2.511, 1.713, 18.761], [4.77, 1.671, 15.125], [6.714, 5.88, 17.128], [2.649, 9.024, 13.021], [1.066, 5.656, 13.605], [8.722, 9.943, 16.479], [5.05, 7.88, 18.638], [6.619, 4.16, 16.893], [7.498, 5.887, 18.756], [7.542, 2.792, 12.136], [5.72, 1.084, 17.926], [8.446, 2.201, 15.9], [1.118, 2.08, 14.57], [9.944, 7.947, 18.091], [9.874, 9.464, 13.99]]}, "run_times": ["melt and quench of 2 cells with the learned potential PET-MAD, 64 runs (158 atoms): 2,006 to 5,754 s each on 4 vCPUs (AMD EPYC, Intel Xeon).", "r²SCAN relaxation, 123 runs (158 atoms): 98 to 1,261 s each on 16 vCPUs (AMD EPYC, Intel Xeon).", "HSE06 single point, 4 runs (158 atoms): 378 to 661 s each on 16 vCPUs (AMD EPYC, Intel Xeon)."]}